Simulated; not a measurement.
{"formula": "ScNbO4", "space_group": "C2/m", "property": "band gap under pressure", "method": {"name": "r²SCAN, from cells of slightly less and more volume with the shape and atoms relaxed, at 0 K", "program": "dft", "known_error": "In our tests of r²SCAN on nine mostly stiff crystals without moments, the gap's dE/d ln V was on average 1.0 eV from the measured one and its dE/dP 7 meV per GPa, though a soft crystal's error per GPa can be many times that."}, "notes": ["The remaining notes are on the crystal's structure and ground state.", "In a wide-gap oxide of Ti, V, Nb, Ta, Mo or W, the gap in r²SCAN is typically 0 to 15% below the measured edge of absorption, by our tests."], "caution": "Some of these results are doubtful; see the notes after them.", "values": {"gap_slope_with_pressure_meV_per_GPa": 8.4, "gap_slope_with_log_volume_eV": -1.39, "least_direct_gap_slope_with_log_volume_eV": null, "hydrostatic_bulk_modulus_GPa": 166}, "structure": {"cell": {"a": 12.87, "b": 3.901, "c": 6.855, "beta": 107.11}, "sites": [["Sc", "4i", 0.1982, 0, 0.3022], ["Nb", "4i", 0.1015, 0, 0.7195], ["O", "4i", 0.0517, 0, 0.3658], ["O", "4i", 0.1358, 0, 0.9945], ["O", "4i", 0.25, 0, 0.6445], ["O", "4i", 0.3698, 0, 0.3013]], "relaxed_in": "r²SCAN", "starting_structure": "a calculated one from the Open Quantum Materials Database"}, "ground_state": {"method": "r²SCAN", "program": "dft", "energy_above_hull_meV_per_atom": 21, "band_gap_eV": 3.75, "magnetic_order": "none"}, "notes_on_the_results": {"notes": ["With 2% less and more volume (steps of 0.02 in ln V), and the shape and atoms relaxed, the pressure changes by +3.46 and −3.16 GPa, which is a bulk modulus of 166 GPa. Each 1% of volume changes a by 0.36%, b by 0.27% and c by 0.39%, and the angles too.", "The r²SCAN gap changes by +30 meV when squeezed and by −25 meV when stretched, so dE/d ln V is −1.39 eV and dE/dP is 8.4 meV per GPa.", "The least direct gap changes by +13 meV when squeezed and by −26 meV when stretched. Those make no single slope. The squeezed side alone gives a dE/d ln V of −0.66 eV and the stretched side −1.29, and neither counts as a result.", "The remaining notes are on the crystal's structure and ground state.", "The crystal lies 21 meV per atom above another structure of this formula, one from the Materials Project in space group P2/c."]}, "run_times": {"this_property": ["r²SCAN relaxation in a fixed cell, 7 runs (12 atoms, 240 k-points): from 10 s (2 steps) to 22 s (6 steps) on 16 vCPUs (AMD EPYC), summing to 1.9 min.", "r²SCAN single point with band energies, 3 runs (12 atoms, 72 k-points, bands at 65 k-points): 10 to 13 s each on 4 vCPUs (AMD EPYC), summing to 33 s.", "Together these used 32 vCPU-minutes."]}}